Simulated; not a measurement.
{"formula": "CaRh12B6", "space_group": "R-3m", "property": "electric field gradients and quadrupole couplings", "method": {"name": "r²SCAN", "program": "dft", "known_error": "In our tests on 74 crystals, 83 quadrupole couplings of various elements lay typically 10% from the measured ones, and within 25% four times in five, though small ones can be far off."}, "notes": ["The gradients are for atoms at rest. Vzz is the tensor's principal value of largest size. A coupling is the size of eQVzz/h, for the isotope's tabulated quadrupole moment Q (Stone, IAEA, INDC(NDS)-0833, 2021). A site's number counts its element's sites in the structure's order."], "caution": "Some of these results are doubtful; see the notes after them.", "values": {"sites": {"Ca": {"Vzz_1e21_V_per_m2": -1.43, "asymmetry": 0.0, "isotope": "43Ca", "quadrupole_coupling_size_MHz": 1.41, "highest_NQR_line_MHz": 0.303}, "Rh1": {"Vzz_1e21_V_per_m2": -7.99, "asymmetry": 0.96}, "Rh2": {"Vzz_1e21_V_per_m2": 4.11, "asymmetry": 0.05}, "B": {"Vzz_1e21_V_per_m2": 0.61, "asymmetry": 0.76, "Vzz_axis": "at 66° to its shortest bond (to Rh)", "isotope": "11B", "quadrupole_coupling_size_MHz": 0.601, "highest_NQR_line_MHz": 0.328}}}, "structure": {"cell": {"a": 10.144, "c": 8.013}, "sites": [["Ca", "3a", 0, 0, 0], ["Rh", "18g", 0.3663, 0, 0.5], ["Rh", "18h", 0.0886, 0.9114, 0.3634], ["B", "18h", 0.1459, 0.8541, 0.6204]], "relaxed_in": "r²SCAN", "starting_structure": "a calculated one from the Alexandria database"}, "ground_state": {"method": "r²SCAN", "program": "dft", "energy_above_hull_meV_per_atom": 40, "magnetic_order": "none"}, "notes_on_the_results": {"notes": ["By Löwdin's projections, B's p orbital along the axis of Vzz holds 0.80 electrons, and the two across it 0.87 each on average. These counts move charge from anions to cations, so they compare only between sites with like neighbours, and to about 0.03 electron. In our tests an imbalance of under 0.2 electron followed the gradient poorly.", "At Ca, Rh1 and Rh2, a coarser mesh of k-points may change the gradient by up to a quarter, or by 0.04 × 10²¹ V/m² where it is small.", "Where the asymmetry is near 1, Vzz's sign and axis say little."]}, "run_times": {"this_property": ["r²SCAN single point with electric field gradients, 2 runs (19 atoms): 22 s (448 k-points) and 27 s (800 k-points) on 16 vCPUs (Intel Xeon).", "r²SCAN single point (19 atoms, 448 k-points): 19 s on 16 vCPUs (Intel Xeon).", "Together these used 18 vCPU-minutes."]}}